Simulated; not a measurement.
{"material": "amorphous Si₆₀N₂₁H₁₉ at 2.172 g/cm³", "family": "covalent amorphous films", "design": {"base": "Si", "second": "H", "second_percent": 19, "third": "N", "third_percent": 21, "fourth": null, "fourth_percent": 0, "packing": 89}, "nominal_atomic_percent": {"H": 19.0, "N": 21.0, "Si": 60.0}, "method": "One cell of this glass, which learned potentials quenched from the melt and DFT then relaxed. One cell's values scatter about the glass's. Springs hindered gas molecules from forming while it was hot, and where there is Si they also hinder any O from bonding to C or H. The density is an input. So fast a quench leaves far more dangling bonds than a real film has, and the composition may really crystallise or unmix. VASP then calculated the cells in r²SCAN+rVV10 at one k-point, without spin. A cell counts as relaxed if no force is over 0.15 eV/Å. A learned potential proposes how the ions follow a strain or a field, and directions in which it slides are pinned. That can leave one cell's modulus a fifth too high. The moduli are Voigt's averages, an upper bound. Neighbours are counted within 0.4 Å of the sum of their covalent radii but not across four-membered rings, and their means are over the atoms other than hydrogen. The mean bond length averages each kind of bond's median, and leaves out bonds to hydrogen. The formation energy is from the elements' crystals and molecules, whose runs had their own cutoff and k-meshes, with no correction. The electrons' responses are plain r²SCAN's. The spectrum is of independent electrons on a finer mesh, with the empty bands raised by HSE06's shift. The index is at 633 nm, from ε∞ in a finite field, with that spectrum's dispersion. A defect's absorption can pull a cell's index below √ε∞.", "check_against_measurements": {"summary": "Against measurements on deposited films, at their measured densities, this method's mean error, and its root-mean-square error in a change, were: Young's modulus 15% high and 31% (9 cases, and 4 with no value); index 31% high and 76% (10 cases, and 7 with no value); dielectric constant κ 4% low and 23% (13 cases, and 1 with no value). Over amorphous materials of all sorts, they were 1% high and 2% for 50 bond lengths, and 1% high and 13% for 53 coordination numbers. The index did no better than predicting no change. No formation energy or thermal conductivity was compared.", "properties": {"Young's modulus": {"bar": "missed, with an error in a change of 31%, against a bar of 22% and 143% for predicting no change", "least_change_taken_as_resolved": "37%"}, "dielectric constant κ": {"bar": "missed, with an error in a change of 23%, against a bar of 15% and 40% for predicting no change", "least_change_taken_as_resolved": "27%"}, "mean bond length": {"bar": "missed, with an error in a change of 2.7% among films, against a bar of 2% and 22% for predicting no change", "least_change_taken_as_resolved": "4%"}, "mean coordination number": {"bar": "missed, with an error in a change of 13% (15% among films), against a bar of 10% and 69% for predicting no change", "least_change_taken_as_resolved": "17%"}}, "failed": {"refractive index": "an error in a change of 76%, against a bar of 3.5% and 18% for predicting no change"}}, "atoms_in_the_cell": {"H": 22, "N": 24, "Si": 69}, "density_g_per_cm3": 2.172, "youngs_modulus_gpa": 98.262, "mean_coordination": 3.785, "mean_bond_length_angstrom": 2.091, "formation_energy_ev_per_atom": -0.227, "pressure_gpa": 0.816, "bulk_modulus_gpa": 64.3, "shear_modulus_gpa": 39.453, "hse06_gap_between_levels_at_gamma_ev": 1.362, "failures": ["It gave no response to a field. Its ε∞ was very uneven or far too large, as a level in the gap can make it, and is left out."], "structure_from_the_learned_potential": {"cubic_cell_side_angstrom": 12.063, "positions_angstrom": {"H": [[11.146, 8.278, 8.527], [0.731, 10.274, 3.341], [8.476, 7.857, 4.932], [3.36, 7.607, 5.124], [4.891, 10.79, 2.98], [11.012, 3.289, 0.663], [6.31, 9.732, 10.023], [3.045, 10.074, 0.326], [7.179, 7.942, 12.055], [9.865, 6.756, 10.306], [10.84, 9.992, 11.296], [7.45, 9.363, 6.972], [5.327, 9.424, 0.025], [5.273, 8.505, 4.26], [6.69, 6.88, 7.59], [8.69, 9.715, 0.606], [6.049, 5.857, 10.346], [3.796, 6.858, 7.166], [8.558, 11.625, 0.225], [4.49, 10.176, 5.23], [2.491, 8.889, 6.276], [2.179, 10.098, 10.132]], "N": [[3.639, 5.547, 9.387], [2.173, 8.023, 8.728], [6.731, 9.222, 2.233], [9.244, 7.291, 5.271], [0.869, 8.475, 11.575], [10.636, 9.432, 4.454], [1.699, 3.57, 9.317], [1.537, 5.823, 4.538], [11.212, 9.029, 1.675], [10.601, 11.661, 2.775], [1.59, 5.444, 7.346], [1.54, 6.665, 1.784], [1.549, 5.899, 11.043], [3.45, 7.901, 11.142], [11.275, 6.787, 3.306], [11.902, 7.472, 6.034], [0.403, 4.149, 2.613], [0.439, 11.153, 0.78], [11.258, 6.444, 0.47], [8.954, 7.42, 1.803], [3.978, 8.287, 1.944], [1.326, 3.365, 11.935], [0.496, 1.435, 1.555], [11.217, 4.496, 10.236]], "Si": [[7.768, 0.062, 8.473], [11.013, 0.555, 5.93], [7.853, 4.02, 8.352], [5.484, 8.189, 2.832], [10.645, 7.418, 1.801], [4.974, 4.93, 5.541], [5.883, 1.059, 5.47], [10.908, 4.42, 5.813], [4.904, 2.118, 8.925], [1.847, 9.347, 7.532], [6.055, 6.035, 2.231], [9.617, 0.469, 3.978], [6.89, 5.58, 6.883], [7.892, 8.6, 1.117], [6.997, 4.724, 10.399], [6.284, 10.898, 2.455], [2.096, 8.646, 10.345], [0.833, 1.371, 4.813], [8.381, 4.44, 3.767], [10.1, 3.458, 9.215], [3.231, 6.272, 4.484], [11.676, 3.231, 3.894], [2.499, 0.259, 3.583], [4.161, 2.755, 5.422], [3.42, 3.788, 9.596], [4.009, 11.571, 5.44], [11.305, 0.26, 1.313], [2.786, 6.464, 8.153], [1.725, 0.154, 1.273], [10.434, 10.276, 6.037], [7.476, 11.671, 4.49], [3.234, 6.712, 2.177], [6.17, 11.219, 10.029], [5.706, 11.95, 0.289], [3.986, 8.934, 0.357], [11.161, 2.671, 7.31], [4.315, 3.246, 1.347], [8.563, 4.596, 0.009], [3.306, 6.186, 10.963], [0.66, 5.824, 3.034], [0.611, 5.932, 6.007], [1.259, 3.69, 7.667], [6.12, 4.206, 3.662], [4.048, 12.06, 9.406], [11.353, 10.109, 3.052], [2.955, 2.768, 11.674], [4.477, 5.404, 0.73], [2.776, 11.663, 7.474], [8.624, 2.509, 1.043], [10.803, 7.723, 4.714], [8.263, 5.831, 1.909], [11.897, 9.658, 0.216], [0.846, 4.338, 10.59], [2.286, 1.884, 6.585], [10.355, 5.69, 11.223], [6.753, 1.951, 7.525], [3.401, 0.46, 11.669], [6.54, 2.492, 10.574], [0.836, 6.873, 0.204], [8.858, 5.652, 5.633], [9.548, 2.596, 3.166], [5.619, 1.984, 3.187], [3.304, 2.439, 3.272], [8.169, 10.618, 6.586], [0.308, 3.112, 1.206], [11.71, 8.758, 7.231], [9.483, 0.686, 11.986], [6.33, 2.038, 0.838], [8.807, 1.593, 9.974]]}}, "structure_relaxed_by_dft": {"cubic_cell_side_angstrom": 12.063, "positions_angstrom": {"H": [[11.132, 8.261, 8.543], [0.77, 10.272, 3.321], [8.477, 7.932, 4.943], [3.387, 7.628, 5.097], [4.912, 10.736, 3.038], [10.989, 3.287, 0.668], [6.342, 9.711, 10.04], [3.047, 10.083, 0.298], [7.184, 7.901, 12.032], [9.874, 6.795, 10.306], [10.83, 9.999, 11.271], [7.472, 9.325, 6.982], [5.326, 9.447, 0.016], [5.305, 8.469, 4.28], [6.67, 6.891, 7.602], [8.674, 9.717, 0.552], [6.083, 5.88, 10.31], [3.798, 6.826, 7.134], [8.524, 11.645, 0.335], [4.526, 10.163, 5.201], [2.486, 8.828, 6.254], [2.181, 10.105, 10.112]], "N": [[3.636, 5.519, 9.387], [2.209, 8.009, 8.716], [6.739, 9.192, 2.22], [9.243, 7.34, 5.253], [0.865, 8.483, 11.569], [10.676, 9.474, 4.481], [1.695, 3.567, 9.31], [1.542, 5.85, 4.537], [11.21, 9.049, 1.673], [10.622, 11.68, 2.779], [1.583, 5.41, 7.337], [1.54, 6.678, 1.783], [1.544, 5.9, 11.04], [3.44, 7.891, 11.151], [11.284, 6.822, 3.312], [11.895, 7.463, 6.051], [0.383, 4.176, 2.607], [0.432, 11.178, 0.757], [11.255, 6.454, 0.468], [8.955, 7.42, 1.79], [3.995, 8.286, 1.938], [1.309, 3.363, 11.926], [0.497, 1.446, 1.562], [11.199, 4.506, 10.216]], "Si": [[7.769, 0.054, 8.492], [11.029, 0.571, 5.919], [7.876, 4.045, 8.318], [5.497, 8.165, 2.845], [10.647, 7.434, 1.802], [4.964, 4.945, 5.548], [5.919, 1.035, 5.451], [10.881, 4.432, 5.789], [4.916, 2.087, 8.959], [1.861, 9.317, 7.512], [6.027, 5.995, 2.221], [9.616, 0.487, 3.982], [6.881, 5.606, 6.873], [7.892, 8.591, 1.084], [7.017, 4.735, 10.361], [6.295, 10.875, 2.484], [2.094, 8.644, 10.339], [0.845, 1.366, 4.801], [8.367, 4.457, 3.768], [10.096, 3.44, 9.194], [3.241, 6.283, 4.483], [11.687, 3.243, 3.898], [2.534, 0.3, 3.58], [4.17, 2.769, 5.416], [3.418, 3.76, 9.603], [4.047, 11.558, 5.42], [11.295, 0.286, 1.31], [2.8, 6.434, 8.141], [1.735, 0.163, 1.271], [10.457, 10.295, 6.078], [7.519, 11.637, 4.507], [3.235, 6.709, 2.165], [6.186, 11.197, 10.066], [5.724, 11.963, 0.314], [3.989, 8.938, 0.353], [11.155, 2.684, 7.279], [4.287, 3.231, 1.373], [8.557, 4.593, 12.062], [3.302, 6.177, 10.959], [0.657, 5.845, 3.035], [0.603, 5.916, 6.003], [1.262, 3.649, 7.662], [6.106, 4.193, 3.67], [4.068, 12.017, 9.407], [11.382, 10.129, 3.056], [2.946, 2.751, 11.683], [4.446, 5.377, 0.725], [2.815, 11.629, 7.455], [8.583, 2.532, 1.074], [10.812, 7.754, 4.723], [8.236, 5.838, 1.897], [11.888, 9.673, 0.203], [0.835, 4.341, 10.583], [2.313, 1.834, 6.588], [10.341, 5.709, 11.219], [6.737, 1.936, 7.535], [3.413, 0.457, 11.661], [6.521, 2.509, 10.616], [0.835, 6.882, 0.202], [8.846, 5.702, 5.613], [9.545, 2.62, 3.172], [5.522, 1.96, 3.244], [3.195, 2.555, 3.304], [8.181, 10.589, 6.611], [0.297, 3.122, 1.201], [11.71, 8.739, 7.254], [9.442, 0.698, 12.036], [6.291, 2.053, 0.849], [8.801, 1.566, 10.005]]}}, "run_times": ["melt and quenches on learned NEPs in LAMMPS, and an anneal on PET-MAD-S 1.6, 6 runs (115 atoms): 4,124 to 5,783 s each on 4 vCPUs (AMD EPYC).", "r²SCAN+rVV10 relaxation in VASP, 6 runs (115 atoms): 536 to 1,164 s each on 16 vCPUs (AMD EPYC, Intel Xeon).", "r²SCAN response to a field in VASP, 4 runs (115 atoms): 1,492 to 3,026 s each on 16 vCPUs (AMD EPYC, Intel Xeon).", "r²SCAN+rVV10 force constants in VASP, 4 runs (115 atoms): 980 to 1,071 s each on 16 vCPUs (AMD EPYC).", "r²SCAN+rVV10 elastic constants in VASP, 6 runs (115 atoms): 889 to 2,043 s each on 16 vCPUs (AMD EPYC, Intel Xeon).", "HSE06 levels in VASP, 4 runs (115 atoms): 104 to 153 s each on 16 vCPUs (AMD EPYC, Intel Xeon).", "r²SCAN optical spectrum in VASP, 4 runs (115 atoms): 429 to 644 s each on 16 vCPUs (AMD EPYC, Intel Xeon).", "r²SCAN response to a field in VASP (again, by damped steps, as the Born charges had missed their sum rule) (115 atoms): 5,014 s on 16 vCPUs (AMD EPYC)."]}